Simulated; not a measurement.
{"series": "on β-Si₃N₄(0001) with 6.0 NH₂ and 6.0 NH per nm²: first a precursor of Si binds at N–H and loses Cl as HCl; and in this step N₂H₄ replaces the grafted group's Cl with NHNH₂, releasing HCl", "what_changes": "the rest of the precursor", "about": "These values are gathered from the members' own records, and the series may have further members that aren't given here. A pair of members is compared in the methods that have both. The methods disagree on it if two put it in opposite orders, each by more than any stated margin, and it's otherwise too close to tell if one is within that margin. Signs are counted likewise. A percentage is null where the mean size is within the margin. Agreement between methods doesn't show that they're right.", "quantities": [{"quantity": "the barrier from the lowest earlier minimum on the surface to the saddle, in eV", "methods_and_checks": ["Plane-wave PAW DFT on slabs in the DFT code, with no zero-point terms. A learned potential proposed the structures, r²SCAN+rVV10 converged them, and any other method is a single point on those. This sort of step missed our check against measurements. Against 4 measured apparent activation energies, of silanes with silica's OH and of water with Al–CH₃, with zero-point terms added, r²SCAN+rVV10 was off by 0.27 eV on average (31% of their mean size), and too low in 2. On the same structures the error was 0.26 eV (30%) in HSE06-D3(BJ), 0.28 eV (33%) in rev-vdW-DF2, 0.48 eV (56%) in RPBE. Of 5 differences over 0.3 eV between those cases, r²SCAN+rVV10 had the right sign in 3, and was off by 0.45 eV (55%) on average. One reference was measured in supercritical CO₂, and one is our slope through two measured rates. No barrier of a metal precursor, or on a nitride, was checked. As a rough test of energies, one molecule's ligand exchanges in r²SCAN+rVV10 released this share of a whole cycle's measured heat, which includes the film's condensation: 72% for Al₂O₃. RPBE has no dispersion term, so can put a state that dispersion binds, as it does a large adsorbed molecule, far too high. The methods' agreement is therefore also counted without it. A value “on a cluster” is a hybrid's on the slab, corrected to the named method on a cluster that is cut from it, and so isn't independent of that hybrid's."], "members": [{"member": "SiCl₄", "note": "Its own record lists a doubt.", "r²SCAN+rVV10": 0.71, "CCSD(T) on a cluster": 0.77, "HSE06-D3(BJ)": 0.72, "rev-vdW-DF2": 0.69, "RPBE": 0.61, "ωB97M-V": 0.71}, {"member": "SiH₂Cl₂", "note": "Its own record lists a doubt.", "r²SCAN+rVV10": 0.48, "CCSD(T) on a cluster": 0.59, "HSE06-D3(BJ)": 0.45, "rev-vdW-DF2": 0.45, "RPBE": 0.56, "ωB97M-V": 0.56}, {"member": "Si₂Cl₆", "note": "Its value was withheld."}], "agreement": {"margin": 0.03, "all methods but CCSD(T) on a cluster and RPBE": {"on_each_member's_sign": {"agree": 2, "disagree": 0}, "on_each_pair's_order": {"agree": 1, "disagree": 0}}, "all methods": {"on_each_member's_sign": {"agree": 2, "disagree": 0}, "on_each_pair's_order": {"agree": 1, "disagree": 0}}, "HSE06-D3(BJ) against r²SCAN+rVV10": {"on_each_member's_sign": {"agree": 2, "disagree": 0}, "on_each_pair's_order": {"agree": 1, "disagree": 0}, "mean_difference": -0.01, "mean_absolute_difference_as_percent_of_the_mean_size": 3.4, "mean_absolute_difference_in_changes_between_members_as_percent_of_their_mean_size": 17.4}, "rev-vdW-DF2 against r²SCAN+rVV10": {"on_each_member's_sign": {"agree": 2, "disagree": 0}, "on_each_pair's_order": {"agree": 1, "disagree": 0}, "mean_difference": -0.025, "mean_absolute_difference_as_percent_of_the_mean_size": 4.2, "mean_absolute_difference_in_changes_between_members_as_percent_of_their_mean_size": 4.3}, "ωB97M-V against r²SCAN+rVV10": {"on_each_member's_sign": {"agree": 2, "disagree": 0}, "on_each_pair's_order": {"agree": 1, "disagree": 0}, "mean_difference": 0.04, "mean_absolute_difference_as_percent_of_the_mean_size": 6.7, "mean_absolute_difference_in_changes_between_members_as_percent_of_their_mean_size": 34.8}, "CCSD(T) on a cluster against r²SCAN+rVV10": {"on_each_member's_sign": {"agree": 2, "disagree": 0}, "on_each_pair's_order": {"agree": 1, "disagree": 0}, "mean_difference": 0.085, "mean_absolute_difference_as_percent_of_the_mean_size": 14.3, "mean_absolute_difference_in_changes_between_members_as_percent_of_their_mean_size": 21.7}, "RPBE against r²SCAN+rVV10": {"on_each_member's_sign": {"agree": 2, "disagree": 0}, "on_each_pair's_order": {"agree": 1, "disagree": 0}, "mean_difference": -0.01, "mean_absolute_difference_as_percent_of_the_mean_size": 15.1, "mean_absolute_difference_in_changes_between_members_as_percent_of_their_mean_size": 78.3}}}, {"quantity": "the saddle's energy from the gas, in eV", "methods_and_checks": ["Plane-wave PAW DFT on slabs in the DFT code, with no zero-point terms. A learned potential proposed the structures, r²SCAN+rVV10 converged them, and any other method is a single point on those. This sort of step missed our check against measurements. Against 4 measured apparent activation energies, of silanes with silica's OH and of water with Al–CH₃, with zero-point terms added, r²SCAN+rVV10 was off by 0.27 eV on average (31% of their mean size), and too low in 2. On the same structures the error was 0.26 eV (30%) in HSE06-D3(BJ), 0.28 eV (33%) in rev-vdW-DF2, 0.48 eV (56%) in RPBE. Of 5 differences over 0.3 eV between those cases, r²SCAN+rVV10 had the right sign in 3, and was off by 0.45 eV (55%) on average. One reference was measured in supercritical CO₂, and one is our slope through two measured rates. No barrier of a metal precursor, or on a nitride, was checked. As a rough test of energies, one molecule's ligand exchanges in r²SCAN+rVV10 released this share of a whole cycle's measured heat, which includes the film's condensation: 72% for Al₂O₃. RPBE has no dispersion term, so can put a state that dispersion binds, as it does a large adsorbed molecule, far too high. The methods' agreement is therefore also counted without it. A value “on a cluster” is a hybrid's on the slab, corrected to the named method on a cluster that is cut from it, and so isn't independent of that hybrid's."], "members": [{"member": "SiCl₄", "note": "Its own record lists a doubt.", "r²SCAN+rVV10": 0.02, "CCSD(T) on a cluster": 0.17, "HSE06-D3(BJ)": 0.08, "rev-vdW-DF2": 0.07, "RPBE": 0.75, "ωB97M-V": 0.11}, {"member": "SiH₂Cl₂", "note": "Its own record lists a doubt.", "r²SCAN+rVV10": 0.01, "CCSD(T) on a cluster": 0.14, "HSE06-D3(BJ)": 0.06, "rev-vdW-DF2": 0.08, "RPBE": 0.72, "ωB97M-V": 0.11}, {"member": "Si₂Cl₆", "note": "Its own record lists a doubt.", "r²SCAN+rVV10": 0.1, "CCSD(T) on a cluster": 0.13, "HSE06-D3(BJ)": 0.18, "rev-vdW-DF2": 0.16, "RPBE": 0.69, "ωB97M-V": 0.12}], "agreement": {"margin": 0.03, "all methods but CCSD(T) on a cluster and RPBE": {"on_each_member's_sign": {"agree": 1, "disagree": 0, "too_close_to_tell": 2}, "on_each_pair's_order": {"agree": 0, "disagree": 0, "too_close_to_tell": 3}}, "all methods": {"on_each_member's_sign": {"agree": 1, "disagree": 0, "too_close_to_tell": 2}, "on_each_pair's_order": {"agree": 0, "disagree": 1, "too_close_to_tell": 2}}, "HSE06-D3(BJ) against r²SCAN+rVV10": {"on_each_member's_sign": {"agree": 1, "disagree": 0, "too_close_to_tell": 2}, "on_each_pair's_order": {"agree": 2, "disagree": 0, "too_close_to_tell": 1}, "mean_difference": 0.0633, "mean_absolute_difference_as_percent_of_the_mean_size": 146.2, "mean_absolute_difference_in_changes_between_members_as_percent_of_their_mean_size": 33.3}, "rev-vdW-DF2 against r²SCAN+rVV10": {"on_each_member's_sign": {"agree": 1, "disagree": 0, "too_close_to_tell": 2}, "on_each_pair's_order": {"agree": 2, "disagree": 0, "too_close_to_tell": 1}, "mean_difference": 0.06, "mean_absolute_difference_as_percent_of_the_mean_size": 138.5, "mean_absolute_difference_in_changes_between_members_as_percent_of_their_mean_size": 22.2}, "ωB97M-V against r²SCAN+rVV10": {"on_each_member's_sign": {"agree": 1, "disagree": 0, "too_close_to_tell": 2}, "on_each_pair's_order": {"agree": 0, "disagree": 0, "too_close_to_tell": 3}, "mean_difference": 0.07, "mean_absolute_difference_as_percent_of_the_mean_size": 161.5, "mean_absolute_difference_in_changes_between_members_as_percent_of_their_mean_size": 88.9}, "CCSD(T) on a cluster against r²SCAN+rVV10": {"on_each_member's_sign": {"agree": 1, "disagree": 0, "too_close_to_tell": 2}, "on_each_pair's_order": {"agree": 0, "disagree": 1, "too_close_to_tell": 2}, "mean_difference": 0.103, "mean_absolute_difference_as_percent_of_the_mean_size": 238.5, "mean_absolute_difference_in_changes_between_members_as_percent_of_their_mean_size": 133.3}, "RPBE against r²SCAN+rVV10": {"on_each_member's_sign": {"agree": 1, "disagree": 0, "too_close_to_tell": 2}, "on_each_pair's_order": {"agree": 0, "disagree": 1, "too_close_to_tell": 2}, "mean_difference": 0.677, "mean_absolute_difference_as_percent_of_the_mean_size": 1561.5, "mean_absolute_difference_in_changes_between_members_as_percent_of_their_mean_size": 155.6}}}, {"quantity": "the adsorption energy, in eV", "methods_and_checks": ["Plane-wave PAW DFT on slabs in the DFT code, with no zero-point terms. A learned potential proposed the structures, r²SCAN+rVV10 converged them, and any other method is a single point on those. This sort of step missed our check against measurements. Against 4 measured apparent activation energies, of silanes with silica's OH and of water with Al–CH₃, with zero-point terms added, r²SCAN+rVV10 was off by 0.27 eV on average (31% of their mean size), and too low in 2. On the same structures the error was 0.26 eV (30%) in HSE06-D3(BJ), 0.28 eV (33%) in rev-vdW-DF2, 0.48 eV (56%) in RPBE. Of 5 differences over 0.3 eV between those cases, r²SCAN+rVV10 had the right sign in 3, and was off by 0.45 eV (55%) on average. One reference was measured in supercritical CO₂, and one is our slope through two measured rates. No barrier of a metal precursor, or on a nitride, was checked. As a rough test of energies, one molecule's ligand exchanges in r²SCAN+rVV10 released this share of a whole cycle's measured heat, which includes the film's condensation: 72% for Al₂O₃. RPBE has no dispersion term, so can put a state that dispersion binds, as it does a large adsorbed molecule, far too high. The methods' agreement is therefore also counted without it. A value “on a cluster” is a hybrid's on the slab, corrected to the named method on a cluster that is cut from it, and so isn't independent of that hybrid's."], "members": [{"member": "SiCl₄", "note": "Its own record lists a doubt.", "r²SCAN+rVV10": -0.69, "CCSD(T) on a cluster": -0.6, "HSE06-D3(BJ)": -0.63, "rev-vdW-DF2": -0.62, "RPBE": 0.14, "ωB97M-V": -0.6}, {"member": "SiH₂Cl₂", "note": "Its own record lists a doubt.", "r²SCAN+rVV10": -0.47, "CCSD(T) on a cluster": -0.45, "HSE06-D3(BJ)": -0.4, "rev-vdW-DF2": -0.37, "RPBE": 0.16, "ωB97M-V": -0.45}, {"member": "Si₂Cl₆", "note": "Its own record lists a doubt.", "r²SCAN+rVV10": -0.82, "CCSD(T) on a cluster": -0.73, "HSE06-D3(BJ)": -0.72, "rev-vdW-DF2": -0.72, "RPBE": 0.06, "ωB97M-V": -0.76}], "agreement": {"margin": 0.03, "all methods but CCSD(T) on a cluster and RPBE": {"on_each_member's_sign": {"agree": 3, "disagree": 0}, "on_each_pair's_order": {"agree": 3, "disagree": 0}}, "all methods": {"on_each_member's_sign": {"agree": 0, "disagree": 3}, "on_each_pair's_order": {"agree": 2, "disagree": 0, "too_close_to_tell": 1}}, "HSE06-D3(BJ) against r²SCAN+rVV10": {"on_each_member's_sign": {"agree": 3, "disagree": 0}, "on_each_pair's_order": {"agree": 3, "disagree": 0}, "mean_difference": 0.0767, "mean_absolute_difference_as_percent_of_the_mean_size": 11.6, "mean_absolute_difference_in_changes_between_members_as_percent_of_their_mean_size": 11.4}, "rev-vdW-DF2 against r²SCAN+rVV10": {"on_each_member's_sign": {"agree": 3, "disagree": 0}, "on_each_pair's_order": {"agree": 3, "disagree": 0}, "mean_difference": 0.09, "mean_absolute_difference_as_percent_of_the_mean_size": 13.6, "mean_absolute_difference_in_changes_between_members_as_percent_of_their_mean_size": 8.6}, "ωB97M-V against r²SCAN+rVV10": {"on_each_member's_sign": {"agree": 3, "disagree": 0}, "on_each_pair's_order": {"agree": 3, "disagree": 0}, "mean_difference": 0.0567, "mean_absolute_difference_as_percent_of_the_mean_size": 8.6, "mean_absolute_difference_in_changes_between_members_as_percent_of_their_mean_size": 20.0}, "CCSD(T) on a cluster against r²SCAN+rVV10": {"on_each_member's_sign": {"agree": 3, "disagree": 0}, "on_each_pair's_order": {"agree": 3, "disagree": 0}, "mean_difference": 0.0667, "mean_absolute_difference_as_percent_of_the_mean_size": 10.1, "mean_absolute_difference_in_changes_between_members_as_percent_of_their_mean_size": 20.0}, "RPBE against r²SCAN+rVV10": {"on_each_member's_sign": {"agree": 0, "disagree": 3}, "on_each_pair's_order": {"agree": 2, "disagree": 0, "too_close_to_tell": 1}, "mean_difference": 0.78, "mean_absolute_difference_as_percent_of_the_mean_size": 118.2, "mean_absolute_difference_in_changes_between_members_as_percent_of_their_mean_size": 71.4}}}, {"quantity": "the reaction energy, in eV", "methods_and_checks": ["Plane-wave PAW DFT on slabs in the DFT code, with no zero-point terms. A learned potential proposed the structures, r²SCAN+rVV10 converged them, and any other method is a single point on those. This sort of step missed our check against measurements. Against 4 measured apparent activation energies, of silanes with silica's OH and of water with Al–CH₃, with zero-point terms added, r²SCAN+rVV10 was off by 0.27 eV on average (31% of their mean size), and too low in 2. On the same structures the error was 0.26 eV (30%) in HSE06-D3(BJ), 0.28 eV (33%) in rev-vdW-DF2, 0.48 eV (56%) in RPBE. Of 5 differences over 0.3 eV between those cases, r²SCAN+rVV10 had the right sign in 3, and was off by 0.45 eV (55%) on average. One reference was measured in supercritical CO₂, and one is our slope through two measured rates. No barrier of a metal precursor, or on a nitride, was checked. As a rough test of energies, one molecule's ligand exchanges in r²SCAN+rVV10 released this share of a whole cycle's measured heat, which includes the film's condensation: 72% for Al₂O₃. RPBE has no dispersion term, so can put a state that dispersion binds, as it does a large adsorbed molecule, far too high. The methods' agreement is therefore also counted without it. A value “on a cluster” is a hybrid's on the slab, corrected to the named method on a cluster that is cut from it, and so isn't independent of that hybrid's."], "members": [{"member": "SiCl₄", "note": "Its own record lists a doubt.", "r²SCAN+rVV10": 0.15, "HSE06-D3(BJ)": 0.21, "rev-vdW-DF2": 0.16, "RPBE": 0.42, "ωB97M-V": 0.11}, {"member": "SiH₂Cl₂", "note": "Its own record lists a doubt.", "r²SCAN+rVV10": 0.47, "CCSD(T) on a cluster": 0.43, "HSE06-D3(BJ)": 0.53, "rev-vdW-DF2": 0.47, "RPBE": 0.69, "ωB97M-V": 0.46}, {"member": "Si₂Cl₆", "note": "Its own record lists a doubt.", "r²SCAN+rVV10": 0.15, "HSE06-D3(BJ)": 0.22, "rev-vdW-DF2": 0.15, "RPBE": 0.42, "ωB97M-V": 0.12}], "agreement": {"margin": 0.03, "all methods but RPBE and CCSD(T) on a cluster": {"on_each_member's_sign": {"agree": 3, "disagree": 0}, "on_each_pair's_order": {"agree": 2, "disagree": 0, "too_close_to_tell": 1}}, "all methods": {"on_each_member's_sign": {"agree": 3, "disagree": 0}, "on_each_pair's_order": {"agree": 2, "disagree": 0, "too_close_to_tell": 1}}, "HSE06-D3(BJ) against r²SCAN+rVV10": {"on_each_member's_sign": {"agree": 3, "disagree": 0}, "on_each_pair's_order": {"agree": 2, "disagree": 0, "too_close_to_tell": 1}, "mean_difference": 0.0633, "mean_absolute_difference_as_percent_of_the_mean_size": 24.7, "mean_absolute_difference_in_changes_between_members_as_percent_of_their_mean_size": 3.1}, "rev-vdW-DF2 against r²SCAN+rVV10": {"on_each_member's_sign": {"agree": 3, "disagree": 0}, "on_each_pair's_order": {"agree": 2, "disagree": 0, "too_close_to_tell": 1}, "mean_difference": 0.00333, "mean_absolute_difference_as_percent_of_the_mean_size": 1.3, "mean_absolute_difference_in_changes_between_members_as_percent_of_their_mean_size": 3.1}, "ωB97M-V against r²SCAN+rVV10": {"on_each_member's_sign": {"agree": 3, "disagree": 0}, "on_each_pair's_order": {"agree": 2, "disagree": 0, "too_close_to_tell": 1}, "mean_difference": -0.0267, "mean_absolute_difference_as_percent_of_the_mean_size": 10.4, "mean_absolute_difference_in_changes_between_members_as_percent_of_their_mean_size": 9.4}, "RPBE against r²SCAN+rVV10": {"on_each_member's_sign": {"agree": 3, "disagree": 0}, "on_each_pair's_order": {"agree": 2, "disagree": 0, "too_close_to_tell": 1}, "mean_difference": 0.253, "mean_absolute_difference_as_percent_of_the_mean_size": 98.7, "mean_absolute_difference_in_changes_between_members_as_percent_of_their_mean_size": 15.6}}}]}